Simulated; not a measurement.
{"formula": "Ru2MnSi", "space_group": "Fm-3m", "property": "relaxed structure and ground state", "method": {"name": "PBE", "program": "VASP 6.6.1", "in_general": "The crystal is relaxed with density functional theory in VASP, a plane-wave PAW code, using PBE, a GGA functional, with spin. DFT starts from a learned potential's guess (PET-MAD or PET-OMat) where that lies near the starting structure, and from the starting structure too where the guess goes far. A few collinear magnetic orders are tried wherever a moment survives, and the relaxation keeps the starting symmetry unless such an order lowers it. All this is at 0 K, for perfectly ordered crystals, without zero-point energy, spin–orbit coupling, a Hubbard U or long-range dispersion forces. VASP gives the energies, forces and stresses, and our own optimiser moves the atoms and the cell, with the stress corrected for the finite cutoff."}, "structure": {"cell": {"a": 5.909}, "sites": [["Ru", "8c", 0.25, 0.25, 0.25], ["Mn", "4a", 0, 0, 0], ["Si", "4b", 0.5, 0.5, 0.5]], "relaxed_in": "PBE", "starting_structure": "a calculated one from the Materials Cloud three-dimensional crystals database, as copied in the data set Massive Atomic Diversity", "before_relaxation": {"space_group": "Fm-3m", "cell": {"a": 5.844}, "sites": [["Ru", "8c", 0.25, 0.25, 0.25], ["Mn", "4a", 0, 0, 0], ["Si", "4b", 0.5, 0.5, 0.5]]}}, "values": {"volume_Å3_per_atom": 12.9, "density_g_per_cm3": 9.18, "formation_energy_eV_per_atom": -0.45, "band_gap_eV": 0.0, "magnetic_order": "antiferromagnetic", "net_spin_moment_μB_per_formula_unit": 0.0, "largest_atomic_spin_moment_μB": 2.94}, "notes_on_the_results": {"notes": ["Relaxed Ru₂MnSi: space group Fm-3m, 4 atoms in the primitive cell, 12.90 Å³ per atom, 9.18 g/cm³", "Neighbours: Ru has 4 Si at 2.56 Å, 4 Mn at 2.56 Å and 6 Ru at 2.95 Å. Mn has 8 Ru at 2.56 Å and 6 Si at 2.95 Å. Si has 8 Ru at 2.56 Å and 6 Mn at 2.95 Å.", "Formation energy: −0.450 eV per atom, from hcp Ru (space group P6_3/mmc), α-Mn (space group I-43m, taken as ferrimagnetic, unlike the real metal) and Si (space group Fd-3m).", "Magnetism: antiferromagnetic, with no net moment. Spins are opposed in half of the Mn–Mn pairs at 4.18 Å and in all at 5.91 Å. The spins form alternating (111) layers, 3.4 Å apart. The moments within atomic spheres, whose radii are about 0.4 of each atom's shortest bond and so grow with it, are Ru ±0.08, Mn ±2.94 μB.", "This is the lowest state found from five collinear starts. On the structure relaxed from parallel spins, rougher runs with fewer k-points give the states these energies in meV per Mn, by the share of Mn–Mn pairs that are opposed: this order (half at 4.18 Å and all at 5.91 Å), −39; parallel, 0; 2/3 at 4.18 Å and none at 5.91 Å, +51; 2/3 at 4.18 Å and 1/3 at 5.91 Å, +68. With each relaxed and with the full k-points, this state lies 38 meV per Mn below parallel spins. The list leaves out the state without moments, which lies at +1081.", "Band gap (PBE): none, so it is a metal. The density of states at the Fermi level, averaged over about 0.1 eV, is 0.61 per eV per atom."]}, "run_times": {"this_calculation": ["VASP, PBE single point, 8 runs: from 9 s (4 atoms, 432 k-points, light settings) to 82 s (8 atoms, 500 k-points, spin-polarised) on 16 vCPUs, summing to 5.2 min.", "VASP, PBE single point (16 atoms, 128 k-points, spin-polarised, light settings): 84 s on 32 vCPUs (Intel Xeon).", "The learned potential PET-OMat, finite-difference Hessian to precondition DFT's relaxation, 4 runs: from 6 s (4 atoms) to 8 s (8 atoms) on 4 vCPUs (Intel Xeon), summing to 28 s.", "VASP, PBE relaxation, 4 runs (spin-polarised): from 35 s (4 atoms, 13×13×13 k-mesh, 1 step) to 2.5 min (8 atoms, 196 k-points, 3 steps) on 16 vCPUs, summing to 5.8 min.", "VASP, PBE single point with band energies (8 atoms, 500 k-points, bands at 150 k-points, spin-polarised): 2.9 min on 16 vCPUs (Intel Xeon).", "Together these used 4.5 vCPU-hours."]}}